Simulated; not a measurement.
{"formula": "In3TeSe3", "space_group": "R-3", "property": "lattice thermal conductivity", "of": {"temperature_K": 300}, "method": {"name": "the phonons' Boltzmann equation with three-phonon, four-phonon and isotope scattering but none by electrons, and wave-like tunnelling between branches, on forces from r²SCAN+rVV10", "program": "The DFT code, phono3py 4.13 and FourPhonon 1.3, with our own scripts for the force constants", "known_error": "In our test on six metals, against the lattice's part in published calculations that have the electrons' scattering, three came within 15% and three were about 2 to 4 times too high, and four carbides and nitrides that we checked for their high values were 4 to 9 times too high."}, "notes": ["The crystal is taken as perfectly ordered, and any mixing of its elements on one kind of site, as in a solid solution, would usually lower the conductivity, and greatly if their masses differ widely.", "The conductivity is a mean over directions, for the perfect lattice as it is at 0 K, whether or not that survives to this temperature.", "The force constants were fitted to the forces in 100 randomly displaced supercells, without the long-range forces of Born charges, which need a gap.", "Across weak bonds the value is the least sure: in three layered crystals, other random supercells moved it by 11 to 24%, and the ratio of the best direction to the worst by up to 37%.", "The strongest bonds set the cubic forces' share, which says little of a loosely held atom.", "The carriers' medians are weighted by the heat that each mode carries, and that of the free path needn't be the product of the other two. These medians follow whichever modes still carry the heat, so more scattering can raise them.", "The carriers' speed along a direction is only its part that way, and the figures that name no direction are of the mean.", "Branches are counted from the lowest at each wavevector.", "The phonons' mesh has 729 wavevectors, and a listed mode's share of the heat is that of all its equivalent wavevectors together. The modes nearest Γ also stand for the longer waves that the mesh misses, so their shares, and those of the lowest frequencies, depend on the mesh.", "Tunnelling between branches is in the conductivity, and is left out of the shares of the heat and of the medians.", "The heat capacity and the diffusivity too are the vibrations' alone.", "The supercells' electrons are smeared by 0.2 eV, which weakens any anomaly that comes from the Fermi surface.", "Wavevectors q are in the reciprocal axes of the conventional cell.", "The values leave out spin–orbit coupling."], "values": {"conductivity_W_per_m_K": 1.3, "conductivity_by_axis_W_per_m_K": {"a": 1.7, "b": 1.7, "c": 0.57}, "isotopically_pure_conductivity_W_per_m_K": 1.3, "conductivity_in_100_nm_grains_W_per_m_K": 0.89, "conductivity_by_axis_within_one_100_nm_grain_W_per_m_K": {"a": 1.2, "b": 1.2, "c": 0.34}, "frequency_below_which_heat_is_carried_in_100_nm_grains_cm-1": {"50%": 31, "90%": 72}, "percent_of_heat_by_the_lowest_three_branches_in_100_nm_grains": 70, "lattice_thermal_diffusivity_mm2_per_s": 0.96, "isochoric_heat_capacity_MJ_per_m3_K": 1.36, "heat_carriers": {"median_free_path_nm": 44, "median_speed_km_per_s": 1.6, "median_lifetime_ps": 22, "percent_of_heat_capacity_that_carries_half_the_heat": 0.57}, "heat_carriers_along_the_best_direction": {"median_speed_km_per_s": 1.4, "median_lifetime_ps": 19, "percent_of_heat_capacity_that_carries_half_the_heat": 0.42}, "heat_carriers_along_the_worst_direction": {"median_speed_km_per_s": 1.3, "median_lifetime_ps": 51, "percent_of_heat_capacity_that_carries_half_the_heat": 0.1}, "frequency_below_which_heat_is_carried_cm-1": {"50%": 24, "90%": 61}, "percent_of_heat_by_frequency_cm-1": {"0 to 10": 6, "10 to 20": 19, "20 to 30": 37, "30 to 40": 19, "40 to 50": 6, "50 to 60": 3, "60 to 70": 3, "70 to 80": 3, "over 80": 5}, "percent_of_heat_by_branch": {"1": 16, "2": 33, "3": 30, "4": 4, "5": 2, "6": 2, "7 to 42": 13}, "modes_that_carry_the_most_heat": [{"branch": 3, "at": "q = (1/9, 0, 0)", "equivalent_wavevectors": 6, "frequency_cm-1": 22, "speed_km_per_s": 3.4, "lifetime_ps": 51, "percent_of_heat": 8.2}, {"branch": 3, "at": "q = (1/9, 0, 1/3)", "equivalent_wavevectors": 6, "frequency_cm-1": 22, "speed_km_per_s": 3.2, "lifetime_ps": 40, "percent_of_heat": 4.6}, {"branch": 3, "at": "q = (0, 1/9, 1/3)", "equivalent_wavevectors": 6, "frequency_cm-1": 23, "speed_km_per_s": 3.2, "lifetime_ps": 34, "percent_of_heat": 4.0}, {"branch": 2, "at": "q = (1/9, 0, 0)", "equivalent_wavevectors": 6, "frequency_cm-1": 12, "speed_km_per_s": 1.9, "lifetime_ps": 67, "percent_of_heat": 3.6}, {"branch": 3, "at": "q = (0, 0, 1/3)", "equivalent_wavevectors": 2, "frequency_cm-1": 10, "speed_km_per_s": 2.5, "lifetime_ps": 130, "percent_of_heat": 2.3}, {"branch": 2, "at": "q = (0, 1/9, 1/3)", "equivalent_wavevectors": 6, "frequency_cm-1": 13, "speed_km_per_s": 1.9, "lifetime_ps": 53, "percent_of_heat": 2.1}, {"branch": 1, "at": "q = (1/9, 0, 1/3)", "equivalent_wavevectors": 6, "frequency_cm-1": 11, "speed_km_per_s": 1.6, "lifetime_ps": 53, "percent_of_heat": 1.7}, {"branch": 2, "at": "q = (1/9, 0, 1/3)", "equivalent_wavevectors": 6, "frequency_cm-1": 13, "speed_km_per_s": 1.9, "lifetime_ps": 41, "percent_of_heat": 1.7}], "heat_capacity_weighted_anharmonic_linewidth_percent_of_frequency": 3.1, "cubic_forces_at_classical_thermal_displacements_percent_of_harmonic": 21, "four_phonon_percent_of_heat_carrying_phonons_scattering": 9, "tunnelling_percent_of_conductivity": 9}, "structure": {"cell": {"a": 6.995, "c": 29.294}, "sites": [["In", "18f", 0.0003, 0.3521, 0.4285], ["Te", "6c", 0, 0, 0.1668], ["Se", "18f", 0.0008, 0.3174, 0.6149]], "relaxed_in": "r²SCAN+rVV10", "starting_structure": "a calculated one from the Alexandria database"}, "ground_state": {"method": "r²SCAN+rVV10", "program": "dft", "energy_above_hull_meV_per_atom": 109, "magnetic_order": "none"}, "notes_on_the_results": {"notes": ["In r²SCAN+rVV10 the crystal has no gap, or one of under 0.1 eV. Heat that electrons carry, which is most of a good metal's, is left out, and so is their scattering of phonons. In our test, InAs, InSb and black phosphorus, whose calculated gaps are under 0.1 eV, came within 13% of their measured conductivities. Cu, TiC and θ-TaN came within 15% of the lattice's part in published calculations that have that scattering, but W was 4 times as high. Al was about 2 to 3.5 times as high as published even without it. TiN, HfN, TaC and NbC, which were checked for their high values, were 4 to 9 times as high as published lattice parts.", "The conductivity would be 10% higher without four-phonon scattering, and 1% lower in the relaxation-time approximation.", "Our own correction for the longest sound waves, which phono3py's mesh samples poorly, gives 13% of the conductivity.", "The grains' walls are taken to scatter every phonon. The conductivity in grains includes 0.11 W/(m K) of tunnelling, which was calculated again with the walls' scattering added to the modes' widths. The values by axis within one grain include tunnelling.", "Tunnelling isn't calculated again for the mean values without four-phonon scattering and with one isotope of each element, but is held at 0.11 W/(m K).", "By the fitted force constants, the lowest optical mode at Γ is 33 cm⁻¹, with 61% of its kinetic energy on In and 36% on Se; and the lowest mode of the waves that double the cell, at q = (0, 0, 3/2), is 16 cm⁻¹, moving the atoms mostly perpendicular to c, with 48% of its kinetic energy on In, 31% on Se and 21% on Te. Under 40 cm⁻¹ the fit can be off by tens of cm⁻¹, and can hide a weak instability. A mode can be low because its atoms are heavy, so these shares needn't show which atom is held most loosely.", "A separate calculation of its harmonic spectrum, by frozen waves, found no imaginary mode at its own wavevectors."]}, "run_times": {"this_property": ["Drawing of randomly displaced supercells: 2 s on 4 vCPUs (AMD EPYC).", "r²SCAN+rVV10 single point, 104 runs: from 20 s (42 atoms, 12 k-points) to 2.4 min (70 atoms, 40 k-points) on 16 vCPUs, summing to 97 min.", "phono3py and FourPhonon, phonon Boltzmann transport with three-phonon scattering and randomly sampled four-phonon processes, after a fit of force constants to given forces (14 atoms, 729 three-phonon q-points): 5.7 min on 16 vCPUs (Intel Xeon).", "Together these used 27 vCPU-hours."]}}